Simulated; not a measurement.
{"formula": "SrCaSn", "space_group": "Pnma", "property": "surface energy and band edges", "of": {"face": "(1 0 0)", "termination": "Sr, with Ca at 1.08 Å beneath it as cut"}, "method": {"name": "r²SCAN on a slab, with HSE06 for the band edges that are marked so", "program": "dft", "known_error": "In our tests on ten faces, ionisation energies were on average 0.4 eV off in HSE06 and 0.8 in r²SCAN, and up to 1.1 and 1.7 too low (MgO), and seven faces' affinities 0.3 and 0.4 eV off on average, and up to 0.9 and 1.2; the surface energy is untested."}, "notes": ["The slab is bare and stoichiometric. A learned potential (PET-OMat) chose its cut and starting positions, from which r²SCAN relaxed it, with its middle held. A reconstruction may have been missed.", "The values leave out spin–orbit coupling."], "values": {"surface_energy_J_per_m2": 0.64, "ionisation_energy_eV": 2.31, "electron_affinity_eV": 1.72, "ionisation_energy_hse06_eV": 2.37, "electron_affinity_hse06_eV": 1.7, "gap_at_face_eV": 0.6, "tensile_surface_stress_averaged_over_directions_N_per_m": 0.6, "outer_atoms_move_out_from_slab_middle_A": {"Sr": -0.33}}, "structure": {"cell": {"a": 8.455, "b": 5.17, "c": 9.609}, "sites": [["Sr", "4c", 0.0211, 0.25, 0.1821], ["Ca", "4c", 0.1488, 0.25, 0.5714], ["Sn", "4c", 0.2652, 0.25, 0.8916]], "relaxed_in": "r²SCAN", "starting_structure": "a measured one from the Crystallography Open Database", "slab": {"atoms": 36, "thickness_A": 25.4, "surface_cell": {"a": 5.17, "b": 9.61, "gamma": 90.0}}}, "ground_state": {"method": "r²SCAN", "program": "dft", "energy_above_hull_meV_per_atom": 0, "magnetic_order": "none"}, "notes_on_the_results": {"notes": ["The cut breaks 12.1 Sr–Ca (3.79 to 3.98 Å), 8.1 Sr–Sn (3.61 Å), 4.0 Ca–Ca (3.86 Å), 4.0 Ca–Sn (3.26 Å) and 4.0 Sr–Sr (4.36 Å) bonds per nm², for the two new faces together.", "The Sr–Ca, Ca–Ca and Sr–Sr pairs were taken for bonds by their distances alone. Here those atoms are at most weakly bonded to each other, so those pairs are better read as contacts.", "The remaining notes are on the crystal's structure and ground state.", "At its size, the gap in r²SCAN is typically 20 to 40% too narrow, by our tests, and can be under half the real one."]}, "run_times": {"this_property": ["The learned potential PET-OMat, first guess at the structure, which DFT may not use (12 atoms): 9 s on 4 vCPUs (Intel Xeon).", "The learned potential PET-OMat, screening and relaxations of candidate slabs, 3 runs (at most 128 atoms): from 24 s (1 face) to 2.4 min (13 faces) on 16 vCPUs, summing to 3.5 min.", "r²SCAN relaxation in a fixed cell (24 atoms, 15 k-points, cell with vacuum, 5 steps): 4 s on one H100 GPU.", "r²SCAN relaxation in a fixed cell, 4 runs (cell with vacuum): from 25 s (24 atoms, 10 k-points, 5 steps) to 53 s (36 atoms, 10 k-points, 6 steps) on 16 vCPUs (AMD EPYC), summing to 2.5 min.", "r²SCAN relaxation in a fixed cell (24 atoms, 15 k-points, cell with vacuum, 5 steps): 82 s on 4 vCPUs (AMD EPYC 9R45).", "r²SCAN single point, 8 runs: from 19 s (12 atoms, 108 k-points) to 97 s (24 atoms, 24 k-points, cell with vacuum) on 4 vCPUs, summing to 6.2 min.", "r²SCAN single point, 4 runs (cell with vacuum): from 20 s (24 atoms, 18 k-points) to 50 s (36 atoms, 24 k-points) on 16 vCPUs (AMD EPYC), summing to 2.1 min.", "r²SCAN single point with band energies, 3 runs (36 atoms, cell with vacuum): from 40 s (18 k-points, bands at 18 k-points) to 94 s (24 k-points, bands at 22 k-points) on 16 vCPUs (AMD EPYC), summing to 3.1 min.", "r²SCAN single point with band energies (12 atoms, 54 k-points, bands at 1 k-point): 16 s on 4 vCPUs (AMD EPYC).", "HSE06 single point with band energies (12 atoms, 54 k-points, bands at 4 k-points): 27 s on 32 vCPUs (AMD EPYC).", "HSE06 single point, 3 runs (24 atoms, 8 k-points, cell with vacuum): 10 to 15 min each on 16 vCPUs (AMD EPYC), summing to 37 min.", "Together these used 14 vCPU-hours and 4 s of an H100.", "These runs were for 3 cuts of its faces together."]}}